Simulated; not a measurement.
{"formula": "LaMgGa", "space_group": "Pnma", "property": "relaxed structure and formation energy", "method": {"name": "r²SCAN", "program": "dft", "known_error": "On alloys and other crystals with few anions or none in our tests, it missed measured formation enthalpies by 0.05 eV per atom and volumes by 1.5% on average. Its competing phases and elements may have used any of our builds. Put on one zero, their energies agreed within 0.13 meV per atom in nine of ten, but about one magnetic run in fifty ended in another state."}, "notes": ["A learned potential took the relaxation's first steps, and DFT finished it. No distortion of lower symmetry was looked for, except any that an order of spins or orbitals brings, so the crystal may be unstable against one.", "The hull is built from a list of measured and predicted phases of these elements, in the same method. Most of those were relaxed by a learned potential and then loosely by DFT, which in a few left the potential's cell as it was.", "The states at the Fermi level are averaged over about 0.1 eV.", "The formation energy is relative to double hcp La, hcp Mg and α-Ga."], "values": {"formation_energy_eV_per_atom": -0.514, "energy_above_hull_meV_per_atom": 34, "cohesive_energy_eV_per_atom": 3.34, "band_gap_eV": 0.0, "states_at_fermi_level_per_eV_per_atom": 0.33, "unenhanced_sommerfeld_coefficient_mJ_per_K2_per_mol_of_atoms": 0.78, "density_g_per_cm3": 5.06, "volume_Å3_per_atom": 25.5, "magnetic_order": "none", "dimensions_of_bonding": 3, "is_polar": false, "nearest_neighbours_Å": {"Mg–Ga": 2.82, "La–Ga": 3.24}, "neighbours": {"La": "5 Ga (1 at 3.24 and 4 at 3.29 Å), 6 Mg at 3.38 to 3.64 Å and 2 La at 3.88 Å", "Mg": "4 Ga (2 at 2.82, 1 at 2.92 and 1 at 2.93 Å), 6 La at 3.38 to 3.64 Å and 2 Mg at 3.40 Å [distorted cuboctahedron]", "Ga": "4 Mg (2 at 2.82, 1 at 2.92 and 1 at 2.93 Å) and 5 La (1 at 3.24 and 4 at 3.29 Å)"}, "lowest_mixture_of_other_formulas": [{"formula": "La3Mg4Ga4", "space_group": "Immm", "share_of_atoms": 0.524, "formation_energy_eV_per_atom": -0.528, "structure_is_from": "Alexandria"}, {"formula": "LaGa", "space_group": "Cmcm", "share_of_atoms": 0.286, "formation_energy_eV_per_atom": -0.69, "structure_is_from": "the Materials Project"}, {"formula": "LaMg3", "space_group": "Fm-3m", "share_of_atoms": 0.191, "formation_energy_eV_per_atom": -0.152, "structure_is_from": "the Materials Project"}], "energy_above_that_mixture_meV_per_atom": -11}, "measured": ["Measured on LaMgGa (P-62m): volume 25.56 Å³/atom (diffraction)."], "structure": {"cell": {"a": 7.787, "b": 4.606, "c": 8.532}, "sites": [["La", "4c", 0.0179, 0.25, 0.1823], ["Mg", "4c", 0.1456, 0.25, 0.5614], ["Ga", "4c", 0.2755, 0.25, 0.8842]], "relaxed_in": "r²SCAN", "before_relaxation": {"source": "a calculated one from the Open Quantum Materials Database", "space_group": "Pnma", "cell": {"a": 7.786, "b": 4.566, "c": 8.598}, "sites": [["La", "4c", 0.021, 0.25, 0.1758], ["Mg", "4c", 0.1428, 0.25, 0.5601], ["Ga", "4c", 0.2769, 0.25, 0.8785]]}}, "notes_on_the_results": {"notes": ["The crystal lies 34 meV per atom above another structure of this formula, a measured one (COD 7222781) in space group P-62m. That structure has a formation energy of −0.548 eV per atom and 25.6 Å³ per atom, and is listed with 9 atoms in its primitive cell. On its own mesh of k-points, that structure's gap is zero in r²SCAN.", "No lower state came from starting with parallel or opposed spins."]}, "run_times": {"relaxation_and_ground_state": ["The learned potential PET-MAD, first guess at the structure, which DFT may not use (12 atoms): 12 s on 4 vCPUs (Intel Xeon).", "r²SCAN single point, 7 runs (12 atoms): from 14 s (108 k-points, light settings) to 49 s (108 k-points, spin-polarised, light settings) on 4 vCPUs (Intel Xeon), summing to 4.0 min.", "r²SCAN single point, 4 runs: from 17 s (12 atoms, 108 k-points, spin-polarised, light settings) to 42 s (24 atoms, 54 k-points, spin-polarised, light settings) on 16 vCPUs (Intel Xeon), summing to 1.9 min.", "r²SCAN relaxation (12 atoms, 144 k-points, 5 steps): 16 s on 16 vCPUs (Intel Xeon).", "r²SCAN single point with band energies (12 atoms, 160 k-points, bands at 152 k-points): 23 s on 16 vCPUs (Intel Xeon).", "Together these used 57 vCPU-minutes."]}}